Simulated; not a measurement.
{"formula": "AgSbSe2", "space_group": "Cm", "property": "electric field gradients and quadrupole couplings", "method": {"name": "r²SCAN+rVV10", "program": "dft", "known_error": "In our tests on 74 crystals, 83 quadrupole couplings of various elements lay typically 10% from the measured ones, and within 25% four times in five, though small ones can be far off."}, "notes": ["The gradients are for atoms at rest. Vzz is the tensor's principal value of largest size. A coupling is the size of eQVzz/h, for the isotope's tabulated quadrupole moment Q (Stone, IAEA, INDC(NDS)-0833, 2021). A site's number counts its element's sites in the structure's order.", "Spin–orbit coupling is left out, which can move the gradients at and beside Sb. In our tests it moved some heavy elements' by next to nothing, and Bi's in Bi₂Se₃ by over half.", "The remaining notes are on the crystal's structure and ground state.", "r²SCAN+rVV10 puts Cu's and Ag's filled d levels too high, so such a compound's gap is typically 0.6 to 1.1 eV too narrow, and can close."], "caution": "The crystal's structure or ground state is in some doubt; see the notes after the results.", "values": {"sites": {"Ag": {"Vzz_1e21_V_per_m2": 1.18, "asymmetry": 0.27}, "Sb": {"Vzz_1e21_V_per_m2": -16.2, "asymmetry": 0.06, "Vzz_axis": "towards a neighbouring Se", "isotope": "121Sb", "quadrupole_coupling_size_MHz": 212, "highest_NQR_line_MHz": 63.6}, "Se1": {"Vzz_1e21_V_per_m2": 24.7, "asymmetry": 0.01}, "Se2": {"Vzz_1e21_V_per_m2": -22.9, "asymmetry": 0.03}}}, "structure": {"cell": {"a": 5.693, "b": 5.677, "c": 6.043, "beta": 90.83}, "sites": [["Ag", "2a", 0, 0, 0], ["Sb", "2a", 0.4993, 0, 0.4916], ["Se", "2a", 0.4933, 0, 0.0736], ["Se", "2a", 0.9808, 0, 0.5526]], "relaxed_in": "r²SCAN+rVV10", "starting_structure": "a calculated one from the Open Quantum Materials Database"}, "ground_state": {"method": "r²SCAN+rVV10", "program": "dft", "energy_above_hull_meV_per_atom": 32, "magnetic_order": "none"}, "notes_on_the_results": {"notes": ["By Löwdin's projections, Sb's p orbital along the axis of Vzz holds 0.91 electrons, and the two across it 0.85 each on average. These counts move charge from anions to cations, so they compare only between sites with like neighbours, and to about 0.03 electron. In our tests an imbalance of under 0.2 electron followed the gradient poorly.", "The remaining notes are on the crystal's structure and ground state.", "The crystal's relaxation began in space group Cc with 8 atoms in the primitive cell, and ended within 0.03 Å of the higher symmetry of space group Cm.", "The crystal lies 32 meV per atom above another structure of this formula, one built by analogy in space group C2/c."]}, "run_times": {"this_property": ["r²SCAN+rVV10 single point with electric field gradients (4 atoms, 384 k-points): 19 s on 4 vCPUs (Intel Xeon).", "r²SCAN+rVV10 single point (4 atoms, 384 k-points): 23 s on 4 vCPUs (Intel Xeon).", "Together these used 2.8 vCPU-minutes."]}}